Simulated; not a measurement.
{"formula": "Mg4RhAg2", "space_group": "R-3m", "property": "orbital make-up of the electronic states", "method": {"name": "r²SCAN, with Löwdin's projections of the states", "program": "our DFT code", "known_error": "In our tests on 61 crystals, our DFT code and VASP agreed within 0.05 eV on a centre and 1 point on a share nine times in ten, but another choice of orbitals often changes a share by 10 to 60% of itself, and typically moves a centre by 0.1 eV, or by 0.3 for an early metal's d and 0.7 for a metal's p."}, "notes": ["Our DFT code projects the states on free atoms' orbitals, made orthogonal by Löwdin's method, and our own script averages over energy, so counts and shares are approximate.", "A shell's centre is the mean energy of the middle 80% of its filled states, over all its element's atoms, and its marks are the means around their 10% and 90% points. Its count includes its share of the bonds, so a formally empty shell has one too.", "Energies are from the Fermi level, and states are counted down to −12 eV. A shell may have gaps between its marks, so its centre is a mean and needn't be a level. Weight in a distant band can pull a mark far out, and the centre too.", "Densities of states are of both spins, and are converged to about 5%, except beside narrow peaks and in dips. Those at the Fermi level are averaged over about 0.1 eV, so beside a steep edge they take in its tail."], "caution": "Some of these results are doubtful; see the notes after them.", "values": {"filled_shells": {"Rh 4d": {"electrons_per_atom": 9.0, "centre_eV": -1.86, "lower_mark_eV": -3.3, "upper_mark_eV": -1.0}, "Ag 4d": {"electrons_per_atom": 9.9, "centre_eV": -5.4, "lower_mark_eV": -5.8, "upper_mark_eV": -4.9}}, "states_at_the_fermi_level_per_eV_per_atom": 0.4, "mean_states_per_eV_per_atom_in_ranges_from_the_fermi_level": {"−1.5 to 0 eV": 0.52, "−0.3 to 0 eV": 0.44, "0 to 0.3 eV": 0.38, "0 to 1.5 eV": 0.28}, "shares_at_the_fermi_level_percent": {"Rh 4d": 15, "Ag 4d": 2, "the rest": 84}, "states_at_the_fermi_level_per_eV_per_atom_of_its_element": {"Rh 4d": 0.41, "Ag 4d": 0.022}}, "structure": {"cell": {"a": 4.514, "c": 22.326}, "sites": [["Mg", "6c", 0, 0, 0.1254], ["Mg", "6c", 0, 0, 0.3745], ["Rh", "3a", 0, 0, 0], ["Ag", "6c", 0, 0, 0.2532]], "relaxed_in": "r²SCAN", "starting_structure": "a calculated one from the Alexandria database"}, "ground_state": {"method": "r²SCAN", "program": "our DFT code", "energy_above_hull_meV_per_atom": 62, "magnetic_order": "none"}, "notes_on_the_results": {"notes": ["Within 1.5 eV of the Fermi level the density of states, per eV and atom and averaged over about 0.1 eV, is highest (1.39) at the lower end of that range. Within 1.5 eV of the Fermi level it is lowest (0.23) at +1.30 eV.", "The rest of the states lies in shells that aren't named, such as most elements' outer s, or in no orbital, as between the atoms. At the Fermi level it is so large that the named shells are a poor description. Most metals' empty p shells aren't projected on, so their neighbours' counts and shares take in part of that weight."]}, "run_times": {"this_property": ["Our DFT code, r²SCAN single point with density of states (7 atoms, 9×9×9 k-mesh, 17×17×17 k-mesh for the density of states): 20 s on 16 vCPUs (AMD EPYC)."]}}